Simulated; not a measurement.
{"formula": "Na3PS4", "space_group": "P-42_1c", "property": "relaxed structure and ground state", "method": {"name": "r²SCAN-L", "program": "VASP 6.6.1", "in_general": "The crystal is relaxed with density functional theory in VASP, a plane-wave PAW code, using r²SCAN-L, a meta-GGA functional that takes the density's Laplacian in place of the orbitals' kinetic energy, with spin. DFT starts from a learned potential's guess (PET-MAD or PET-OMat) where that lies near the starting structure, and from the starting structure too where the guess goes far. A few collinear magnetic orders are tried wherever a moment survives, and the relaxation keeps the starting symmetry unless such an order lowers it. All this is at 0 K, for perfectly ordered crystals, without zero-point energy, spin–orbit coupling, a Hubbard U or long-range dispersion forces. VASP gives the energies, forces and stresses, and our own optimiser moves the atoms and the cell, with the stress corrected for the finite cutoff. With moments it converges badly in VASP at these settings. In our tests on 16 small magnets a tenth of its runs failed, and only four crystals had a result after four or more hours on 16 CPUs. Four elements that it doesn't take here converged in it to energies that seem too low by over 0.1 eV per atom, and a compound could do the same.", "caveats": ["In our tests this functional took one or more elements, which it isn't run on, to energies that seem too low by over 0.1 eV per atom. A compound could do the same."]}, "structure": {"cell": {"a": 6.896, "c": 7.068}, "sites": [["Na", "2a", 0, 0, 0], ["Na", "4d", 0, 0.5, 0.0836], ["P", "2b", 0, 0, 0.5], ["S", "8e", 0.152, 0.1923, 0.3339]], "relaxed_in": "r²SCAN-L", "starting_structure": "a measured one from the Crystallography Open Database", "before_relaxation": {"space_group": "P-42_1c", "cell": {"a": 6.959, "c": 7.083}, "sites": [["Na", "2a", 0, 0, 0], ["Na", "4d", 0, 0.5, 0.0719], ["P", "2b", 0, 0, 0.5], ["S", "8e", 0.1545, 0.1859, 0.3339]]}}, "values": {"volume_Å3_per_atom": 21.01, "density_g_per_cm3": 2.25, "formation_energy_eV_per_atom": -1.014, "band_gap_eV": 2.43, "least_direct_gap_eV": 2.43, "magnetic_order": "none"}, "measured": ["Measured at 300 K: a = 6.959 Å and c = 7.083 Å (Nishimura et al., Journal of Materials Chemistry A, 2017; COD 7229732). The relaxed volume is 2.0% smaller. In the measured cell, the relaxed fractional coordinates put every atom within 0.09 Å of its measured place."], "notes_on_the_results": {"notes": ["Relaxed Na₃PS₄: space group P-42_1c, 16 atoms in the primitive cell, 21.01 Å³ per atom, 2.25 g/cm³", "Neighbours: Na1 has 8 S (4 at 2.90 and 4 at 3.41 Å) [NaS₈ triangular dodecahedron]. Na2 has 6 S (2 at 2.80 and 4 at 2.95 Å). P has 4 S at 2.06 Å. S has 1 P at 2.06 Å and 5 Na (4 at 2.80 to 2.95 and 1 at 3.41 Å). The shortest Na–Na distance is 3.50 Å and Na–P 3.50 Å.", "Formation energy: −1.014 eV per atom, from bcc Na (space group Im-3m), black P (space group Cmce; measured enthalpies usually start from red P or else from white P, which lies higher) and orthorhombic S₈ (space group Fddd).", "Magnetism: no moments survive from a start with parallel spins.", "Band gap (r²SCAN-L): 2.43 eV, direct, at Γ."]}, "run_times": {"this_calculation": ["VASP, r²SCAN-L single point, 2 runs (16 atoms): 4.7 min (54 k-points) and 5.5 min (3×3×3 k-mesh, spin-polarised, light settings) on 4 vCPUs (AMD EPYC).", "The learned potential PET-OMat, finite-difference Hessian to precondition DFT's relaxation (16 atoms): 10 s on 4 vCPUs (AMD EPYC).", "VASP, r²SCAN-L relaxation (16 atoms, 3×3×3 k-mesh, 3 steps): 2.7 min on 16 vCPUs (AMD EPYC).", "VASP, r²SCAN-L single point with band energies (16 atoms, 36 k-points, bands at 45 k-points): 2.2 min on 16 vCPUs (Intel Xeon).", "Together these used 2.0 vCPU-hours."]}}